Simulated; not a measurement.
{"formula": "Fe2RhPt2", "space_group": "C2/m", "property": "plasma frequency and Fermi velocity", "method": {"name": "r²SCAN", "program": "The DFT code and BoltzTraP2 26.3.1", "known_error": "In our tests on 28 metals, its plasma frequencies missed the measured ones by 13% in the median and were mostly too high, most of all in the magnets Fe and FeSn, at 1.7 and 2.6 times the measured."}, "notes": ["BoltzTraP2 interpolated the bands from 2120 irreducible k-points. The sums over the Fermi surface are at 300 K, without spin–orbit coupling. The plasma frequency is Drude's, unscreened. All electrons are taken to have one mean free path λ, which isn't calculated. Correlations that make electrons heavier are left out.", "These are the figures of the magnetic order that is given, and can change much with that order.", "The remaining notes are on the crystal's structure and ground state.", "r²SCAN puts the magnetic metals Cr, Fe and Co too low in energy beside many of their compounds, so one that has been made can seem unstable, most of all where that element is among its competing phases.", "The magnetic orders were compared without spin–orbit coupling, which is strong on Rh, and can change which is lowest.", "r²SCAN can give a metal moments that are too large, or that the real one lacks, and can choose the wrong order."], "structure": {"cell": {"a": 8.324, "b": 3.894, "c": 5.772, "beta": 131.4}, "sites": [["Fe", "4i", 0.4121, 0, 0.2122], ["Rh", "2a", 0, 0, 0], ["Pt", "4i", 0.2045, 0, 0.6201]], "relaxed_in": "r²SCAN", "starting_structure": "a calculated one from the Alexandria database"}, "values": {"plasma_frequency_eV": 4.76, "rms_fermi_velocity_1e5_m_per_s": 4.59, "resistivity_times_mean_free_path_1e-16_ohm_m2": 12.7, "lowest_plasma_frequency_eV": 4.57, "highest_plasma_frequency_eV": 5.04, "resistivity_times_mean_free_path_along_best_axis_1e-16_ohm_m2": 11.7, "resistivity_times_mean_free_path_along_worst_axis_1e-16_ohm_m2": 13.4, "spin_polarisation_of_current_percent": 48}, "ground_state": {"method": "r²SCAN", "program": "dft", "energy_above_hull_meV_per_atom": 46, "magnetic_order": "ferromagnetic"}, "notes_on_the_results": {"notes": ["The plasma frequency is 5.04 eV at 20° from c, 4.67 at 20° from the normal to the bc plane and 4.57 along b, with a root mean square of 4.76.", "The resistivity times λ is 11.7 × 10⁻¹⁶ Ω m² at 5° from the normal to the ab plane, 13.0 along b and 13.4 at 5° from a, with a harmonic mean of 12.7.", "The mean plasma frequency is 4.10 eV for the majority spin and 2.43 eV for the minority spin, which add in squares. In these sums the two spins have 0.15 and 0.43 states per eV and atom, with root-mean-square velocities of 7.82 and 2.72 × 10⁵ m/s. With one relaxation time, the current's spin polarisation is 48%, in favour of the majority spin."]}, "run_times": {"this_property": ["r²SCAN single point with band energies, 9 runs (5 atoms, 1,296 k-points, spin-polarised): from 18 s (bands at 530 k-points) to 24 s (bands at 320 k-points) on 16 vCPUs (AMD EPYC), summing to 3.2 min.", "BoltzTraP2, band interpolation and Boltzmann transport, 3 runs (5 atoms): from 21 s (9 bands, 296 irreducible k-points) to 41 s (10 bands, 2,120 irreducible k-points) on 4 vCPUs (AMD EPYC), summing to 85 s.", "Together these used 57 vCPU-minutes."]}}